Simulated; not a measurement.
{"formula": "BaMg3TiN4", "space_group": "Cm", "property": "point defect", "of": {"defect": "Mg vacancy", "site": ["Mg", "2a", 0.3748, 0, 0.1948]}, "method": {"name": "r²SCAN supercell at one k-point, searched from several starting structures in PBEsol, corrected for its size, and set against HSE06's band edges", "program": "VASP 6.6.1, with our DFT code for the band edges and the permittivity, our DFT code for the search for higher spins, and pydefect 0.10.1 for the correction"}, "notes": ["At a charge of 0 or above, the vacancy's holes can bond the anions around it in many ways. So further starting structures brought those anions together, or moved one towards the empty site. The most promising new structures, if any, were also relaxed in r²SCAN, and count where it finds them clearly lower. A still lower one isn't ruled out.", "N₂ is taken as no richer than at 1000 K and 1 bar, and all else is at 0 K.", "The remaining notes are on the crystal's structure and ground state.", "The gap in r²SCAN is typically 20 to 30% too narrow, by our tests."], "caution": "Some of these results are doubtful; see the notes after them.", "values": {"host_band_gap_eV": 3.33, "stable_charges": [4, 2, -1, -2], "further_charges_may_be_stable": true, "transition_levels": [{"charges": "+4/+2", "above_valence_band_eV": 0.77, "below_conduction_band_eV": 2.56}, {"charges": "+2/-1", "above_valence_band_eV": 0.88, "below_conduction_band_eV": 2.45}, {"charges": "-1/-2", "above_valence_band_eV": 1.23, "below_conduction_band_eV": 2.1}], "formation_energy_with_fermi_level_at_valence_band_top_eV": {"+4": 1.36, "+3": null, "+2": null, "+1": 4.41, "-1": 5.54, "-2": 6.77}, "formation_energy_with_fermi_level_in_mid_gap_eV": 3.44, "growth_for_these_energies": {"favours_the_defect": "most", "chemical_potentials_from_elements_at_0_K_eV": {"Mg": -0.88}, "in_equilibrium_with": ["N₂ gas at 1000 K and 1 bar", "solid BaTiN₂ (structure by analogy)"]}, "opposite_growth": {"chemical_potentials_from_elements_at_0_K_eV": {"Mg": -0.12}, "in_equilibrium_with": ["solid Mg₃N₂ from the Materials Project", "solid BaMg₂ from the Materials Project", "solid MgTiN₂ from the Materials Project"], "adds_to_formation_energy_eV": 0.77}, "unpaired_electrons": {"+4": 0, "+2": null, "-1": 1, "-2": 0}, "capture_of_a_carrier": {"charge_before": -1, "captures": "electron", "zero_phonon_line_eV": 2.1, "relaxation_energy_eV": null, "mean_phonon_energy_meV": null, "huang_rhys_factor": null, "classical_barrier_to_nonradiative_capture_eV": null, "emission_peak_if_radiative_eV": null, "emission_width_at_300_K_eV": null}}, "structure": {"cell": {"a": 11.807, "b": 3.516, "c": 8.434, "beta": 134.28}, "sites": [["Ba", "2a", 0, 0, 0], ["Mg", "2a", 0.1848, 0, 0.5553], ["Mg", "2a", 0.3748, 0, 0.1948], ["Mg", "2a", 0.651, 0, 0.8303], ["Ti", "2a", 0.8204, 0, 0.4572], ["N", "2a", 0.2541, 0, 0.8546], ["N", "2a", 0.4044, 0, 0.6183], ["N", "2a", 0.62, 0, 0.3696], ["N", "2a", 0.7781, 0, 0.1967]], "relaxed_in": "r²SCAN", "starting_structure": "a calculated one, made by putting other elements into a structure from the Materials Project or the Crystallography Open Database and relaxing it with the learned potential PET-OMat"}, "ground_state": {"method": "r²SCAN", "program": "our DFT code", "energy_above_hull_meV_per_atom": 0, "magnetic_order": "none"}, "notes_on_the_results": {"notes": ["Charges from +4 to −2 were calculated, in a supercell of 72 atoms whose images lie 11.0 Å apart. There, at one mean-value k-point, away from Γ, VASP relaxed 51 defect structures with PBEsol, and then, with r²SCAN, the best at each charge that the defect held. A relaxation stops, often at its first step in the second functional, once it is predicted to gain under 4 meV more in the first or 8 meV in the second, and that gain is counted. One that runs out of steps may have up to 50 meV left. The size correction (after Kumagai and Oba) uses a static permittivity of 14.8 to 17.2 by axis. Of three sites it is on the one that is lowest at a charge of −2, by 0.03 and 0.33 eV in PBEsol. Its other charges were started only there, and on another site its levels may differ.", "Aligned by the mean electrostatic potential, HSE06's valence-band top lies 0.51 eV below r²SCAN's, and its conduction-band bottom 0.21 eV above r²SCAN's, whose gap is 2.61 eV with the supercell's settings. Unless it is said below, a deep level stays put while those edges move, so its depth changes by that edge's shift.", "The level (+4/+2) takes more than one electron at once (negative U), and there the charge +3 lies 0.15 eV higher. The level (+2/−1) takes more than one electron at once, but the energy at a charge of 0 isn't settled, so a negative U isn't shown.", "At a charge of −2, its 4 nearest N (at first 2.10 to 2.14 Å away) move about 0.2 Å outwards. At a charge of −1, with one unpaired electron and 73% of the atoms' spin on one N, its 4 nearest N (at first 2.10 to 2.14 Å away) move about 0.2 Å outwards. At a charge of +2, with two unpaired electrons and 83% of the atoms' spin on two N, one N atom nearby moves 2.1 Å, into the empty site, and then has 1 N at 1.30 Å. At a charge of +4, one N atom nearby moves 2.3 Å, into the empty site, and then has 2 N at 1.33 to 1.36 Å.", "Where a closed shell's last filled and first empty orbitals lay close in energy and were at least partly localised, our DFT code relaxed it in r²SCAN both without spin and as a triplet. For the charge of +2, where they lay 0.47 eV apart, the triplet was then relaxed in VASP too, and there it lies 0.73 eV lower than the closed shell, and so takes its place. No state with opposed spins and no net moment was sought.", "At a charge of −1 the defect can capture an electron from the conduction-band bottom, which frees 2.10 eV. The energy that the atoms then give to phonons is too sensitive to the small forces that were left on the initial structure, so it isn't given, and nor is what follows from it. Any error in HSE06's gap passes into these energies.", "This method gives each carrier all of its band edge's move from r²SCAN to HSE06, or none of it, though a carrier may really take a part. Carriers that several atoms near the defect share are given none, which may leave the calculated state too low at a charge of +3, +1 and 0. So the energy at a charge of 0 turns on that, and isn't settled.", "With the Fermi level at the valence-band top, Ti on Mg's site and a distant vacancy of Ti together seem to cost less, so there this vacancy may turn into such a pair.", "These numbers aren't settled, and are only for information. With the Fermi level at the valence-band top, the formation energy came out at 4.88 eV at a charge of 0.", "Each charge's spin was chosen at a k-point that splits degenerate levels, and in PBEsol unless another came close there or a triplet was run as above, so a higher one may be the true one. Only the nearest neighbours are listed, so longer bonds may be left out. HSE06 often makes so wide a gap too narrow, by a few tenths of an eV or, in the widest, by over 2 eV, so levels may lie further from one edge or both than is given, and one just inside the true gap may be missed. The edges' error also passes into the formation energies of charged states, and of those with a shallow or localised carrier.", "Separate calculations, on this crystal or similar ones, suggest that, at a charge of +3 or +2, the vacancy may have a lower structure than this search found. So the values that this is estimated to change most aren't given, and others may be off by some tenths of an eV. The other values and notes are for the structures that were found, which may persist behind a barrier that wasn't calculated."], "on_the_method": {"known_error": "This sort of defect wasn't checked systematically, but donors' levels deeper than 0.1 eV were 0.4 eV from measured ones on average, and anion vacancies' 0.6 eV; formation energies were 0.5 eV off for Schottky and Frenkel pairs, nearly all in halides, and a like calculation of neutral oxygen vacancies was 0.8 eV off."}}, "run_times": {"this_property": ["Our DFT code, r²SCAN single point (9 atoms, 81 k-points): 16 s on 4 vCPUs (Intel Xeon).", "Our DFT code, HSE06 single point with band energies (9 atoms, 81 k-points, bands at 8 k-points): 83 s on 16 vCPUs (AMD EPYC).", "Our DFT code, r²SCAN single point with band energies (9 atoms, 192 k-points, bands at 4 k-points): 18 s on 4 vCPUs (Intel Xeon).", "Our DFT code, r²SCAN DFPT Γ-point phonons, permittivity and Born charges with their ground state (9 atoms, 144 k-points, further k-points of its own for the field's response): 22 s on 16 vCPUs (AMD EPYC).", "pydefect, finite-size charge corrections, 63 runs: 1 to 5 s each on 4 vCPUs (AMD EPYC), summing to 2.6 min.", "Our DFT code, r²SCAN relaxation of a supercell's atoms, to compare its spins, 2 runs (71 atoms, 1 k-point): 69 s (3 steps) and 7.6 min (spin-polarised, 11 steps) on 4 vCPUs (Intel Xeon).", "Its runs, timed or not, include those on the perfect crystal, and any on an element, but not those behind its hull of competing phases."]}}